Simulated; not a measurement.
{"formula": "HfCo4Ag", "space_group": "F-43m", "property": "magnetocrystalline anisotropy and orbital moments", "method": {"name": "r²SCAN with spin–orbit coupling, by second variation with a local stand-in for r²SCAN's exchange–correlation kernel in the spins' response", "program": "dft", "known_error": "We haven't tested its orbital moments against measurements."}, "notes": ["Orbital moments are means over a site's atoms, within atomic spheres, in second variation, and positive where parallel to the atom's spin.", "The finest k-mesh has 512 points, with 56 empty bands and a smearing of 0.1 eV.", "The remaining notes are on the crystal's structure and ground state.", "r²SCAN puts the magnetic metals Cr, Fe and Co too low in energy beside many of their compounds, so one that has been made can seem unstable, most of all where that element is among its competing phases.", "r²SCAN can give a metal moments that are too large, or that the real one lacks, and can choose the wrong order."], "structure": {"cell": {"a": 6.829}, "sites": [["Hf", "4a", 0, 0, 0], ["Co", "16e", 0.6257, 0.6257, 0.6257], ["Ag", "4c", 0.25, 0.25, 0.25]], "relaxed_in": "r²SCAN", "starting_structure": "a calculated one from the Alexandria database"}, "values": {"anisotropy_constant_MJ_per_m3": null, "spin_magnetisation_T": 0.87, "orbital_moments_μB": {"spins along a": {"Hf": -0.027, "Co": 0.093, "Ag": 0.003}}}, "ground_state": {"method": "r²SCAN", "program": "dft", "energy_above_hull_meV_per_atom": 90, "magnetic_order": "ferromagnetic"}, "notes_on_the_results": {"notes": ["Spin–orbit coupling is added to the collinear state by second variation. In r²SCAN the spin moments within atomic spheres are Hf −0.37, Co 1.78, Ag −0.05 μB.", "The crystal and its order are cubic, so to second order in the coupling no direction is favoured. The fourth-order constant that is left isn't calculated. In a metal it is usually some hundredths of a MJ/m³, but can be much more where an atom has a large orbital moment."]}, "run_times": {"this_property": ["r²SCAN single point with force-theorem magnetic anisotropy (6 atoms, 8×8×8 k-mesh, spin-polarised): 37 s on 4 vCPUs (AMD EPYC)."]}}